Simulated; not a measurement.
{"formula": "Cm2GeBr2", "space_group": "P-3m1", "property": "band gap", "method": {"name": "HSE06, without phonons or spin–orbit coupling, but for the values that name the coupling", "program": "dft", "known_error": "We have no test on such magnets, and in our tests on four magnetic dioxides of actinides HSE06 missed the measured gap by 0.3 eV on average."}, "notes": ["Whether the gap is direct is judged in the zone of the magnetic cell, which is twice as large as the crystal's primitive cell and folds its bands.", "That is with the moments along c, and is only an estimate, since a magnet's band edges may be other states in the two methods.", "The remaining notes are on the crystal's structure and ground state.", "Nearly all the compounds of Cm from which the hull is built are copies of like elements' compounds, so a missing competing phase is likelier than usual.", "r²SCAN+rVV10 can choose the wrong magnetic order, or give one to a crystal that really has none."], "structure": {"cell": {"a": 4.222, "c": 9.825}, "sites": [["Cm", "2d", "1/3", "2/3", 0.1654], ["Ge", "1a", 0, 0, 0], ["Br", "2d", "1/3", "2/3", 0.6552]], "relaxed_in": "r²SCAN+rVV10", "starting_structure": "a guess, made by putting other elements into another crystal's structure, with its cell estimated from like compounds, by learned potentials and a fit to DFT's volumes"}, "values": {"band_gap_eV": 0.53, "gap_type": "direct", "least_direct_gap_eV": 0.53, "band_gap_with_spin_orbit_eV": 0.49}, "ground_state": {"method": "r²SCAN+rVV10", "program": "dft", "energy_above_hull_meV_per_atom": 0, "band_gap_eV": 0.39, "band_gap_with_spin_orbit_eV": 0.34, "magnetic_order": "antiferromagnetic"}, "notes_on_the_results": {"notes": ["The gap with spin–orbit coupling is HSE06's, less the 0.04 eV that the coupling takes from the gap in r²SCAN+rVV10 on this structure.", "The coupling changes the ground state's gap by at most a third, and on average narrows its direct gaps by under a third of the least one, so the bands are taken not to be inverted by it."]}, "run_times": {"this_property": ["HSE06 single point with band energies, 2 runs (10 atoms, 30 k-points, bands at 6 k-points, spin-polarised): 4.6 to 5.1 min each on 16 vCPUs (Intel Xeon).", "PBEsol+U single point, 2 runs (10 atoms, 8 k-points, spin-polarised): 10 to 11 s each on 4 vCPUs (Intel Xeon).", "PBEsol+U search for the lowest filling of the orbitals (10 atoms, 8 k-points, spin-polarised, light settings): 36 s on 4 vCPUs (Intel Xeon).", "Together these used 2.6 vCPU-hours."]}}